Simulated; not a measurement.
{"formula": "Na2AgInBr6", "space_group": "R3", "property": "relaxed structure and formation energy", "method": {"name": "r²SCAN+rVV10", "program": "dft"}, "notes": ["A learned potential took the relaxation's first steps, and DFT finished it. No distortion of lower symmetry was looked for, except any that an order of spins or orbitals brings, so the crystal may be unstable against one.", "The hull is built from a list of measured and predicted phases of these elements, in the same method. Most of those were relaxed by a learned potential and then loosely by DFT, which in a few left the potential's cell as it was.", "In our tests the cohesive energies of 22 transition metals missed by 0.4 eV per atom on average, and a compound carries its elements' errors in proportion.", "A label such as Na1 counts that element's sites, in the structure's order.", "The formation energy is relative to bcc Na, fcc Ag, fcc In and solid Br₂.", "r²SCAN+rVV10 puts Cu's and Ag's filled d levels too high, so such a compound's gap is typically 1 to 2 eV too narrow, and can close."], "structure": {"cell": {"a": 7.16, "c": 19.015}, "sites": [["Na", "3a", 0, 0, 0], ["Na", "3a", 0, 0, 0.4907], ["Ag", "3a", 0, 0, 0.1964], ["In", "3a", 0, 0, 0.688], ["Br", "9b", 0.0037, 0.3745, 0.4323], ["Br", "9b", 0.0403, 0.6825, 0.2674]], "relaxed_in": "r²SCAN+rVV10", "before_relaxation": {"source": "a calculated one from the Alexandria database", "space_group": "R3", "cell": {"a": 7.332, "c": 19.332}, "sites": [["Na", "3a", 0, 0, 0], ["Na", "3a", 0, 0, 0.4907], ["Ag", "3a", 0, 0, 0.202], ["In", "3a", 0, 0, 0.691], ["Br", "9b", 0.0025, 0.3797, 0.4341], ["Br", "9b", 0.0462, 0.6862, 0.2696]]}}, "values": {"formation_energy_eV_per_atom": -1.187, "energy_above_hull_meV_per_atom": 23, "cohesive_energy_eV_per_atom": 2.88, "band_gap_eV": 1.88, "gap_is_direct": false, "least_direct_gap_eV": 1.9, "density_g_per_cm3": 4.41, "volume_Å3_per_atom": 28.14, "magnetic_order": "none", "dimensions_of_bonding": 3, "is_polar": true, "nearest_neighbours_Å": {"In–Br": 2.68, "Ag–Br": 2.78, "Na–Br": 2.88}, "neighbours": {"Na1": "6 Br (3 at 2.88 and 3 at 2.96 Å) [NaBr₆ octahedron, angles 80 to 102°]", "Na2": "6 Br (3 at 2.89 and 3 at 3.01 Å) [NaBr₆ octahedron, angles 77 to 106°]", "Ag": "6 Br (3 at 2.78 and 3 at 2.94 Å) [AgBr₆ octahedron, angles 84 to 98°]", "In": "6 Br (3 at 2.68 and 3 at 2.72 Å) [InBr₆ octahedron]", "Br1": "1 In at 2.68 Å, 2 Na at 2.89 and 2.96 Å and 1 Ag at 2.94 Å", "Br2": "1 In at 2.72 Å, 1 Ag at 2.78 Å and 2 Na at 2.88 and 3.01 Å"}, "shortest_distances_of_other_pairs_Å": {"Na–Ag": 3.73, "Na–In": 3.75}, "lowest_mixture_of_other_formulas": [{"formula": "InBr3", "space_group": "C2/m", "share_of_atoms": 0.4, "formation_energy_eV_per_atom": -1.007, "structure_is_from": "the Materials Project"}, {"formula": "NaBr", "space_group": "Fm-3m", "share_of_atoms": 0.4, "formation_energy_eV_per_atom": -1.8, "structure_is_from": "the Materials Project"}, {"formula": "AgBr", "space_group": "Fm-3m", "share_of_atoms": 0.2, "formation_energy_eV_per_atom": -0.436, "structure_is_from": "the Materials Project"}], "energy_above_that_mixture_meV_per_atom": 23}, "notes_on_the_results": {"notes": ["Through its 6 Br, Na1 shares a face with 1 Ag, edges with 3 In, and corners with 6 Na (Na–Br–Na 122 to 129°) and 3 Ag. Through its 6 Br, Na2 shares a face with 1 In, edges with 3 Ag, and corners with 6 Na (Na–Br–Na 122 to 129°) and 3 In. Through its 6 Br, Ag shares a face with 1 Na, edges with 3 Na, and corners with 3 Na and 6 In. Through its 6 Br, In shares a face with 1 Na, edges with 3 Na, and corners with 3 Na and 6 Ag.", "Another structure of this formula, one from the Materials Project in space group Fm-3m, lies 155 meV per atom above the crystal.", "No moments survive from a start with parallel spins.", "The band gap is indirect, from a point near k = (0, 0, 0.22) to Γ. At their nearest, the two edges' k-points lie 0.07 Å⁻¹ apart. The least direct gap lies at Γ. Here k is in the reciprocal axes of the conventional cell."], "on_the_method": {"known_error": "On compounds with a large volume per atom in our tests, it missed measured formation enthalpies by 0.06 eV per atom and volumes by 1.7% on average. Its competing phases and elements may have used any of our builds. Put on one zero, their energies agreed within 0.13 meV per atom in nine of ten, but about one magnetic run in fifty ended in another state."}}, "run_times": {"relaxation_and_ground_state": ["The learned potential PET-MAD, first guess at the structure, which DFT may not use (10 atoms): 17 s on 4 vCPUs (Intel Xeon).", "r²SCAN+rVV10 single point, 2 runs (10 atoms): 24 s (50 k-points, spin-polarised) and 25 s (162 k-points) on 4 vCPUs (Intel Xeon).", "r²SCAN+rVV10 relaxation (10 atoms, 50 k-points, 6 steps): 17 s on 16 vCPUs (Intel Xeon).", "r²SCAN+rVV10 single point with band energies, 3 runs (10 atoms, 50 k-points): from 16 s (bands at 18 k-points) to 24 s (bands at 40 k-points) on 4 vCPUs (Intel Xeon), summing to 57 s.", "Together these used 13 vCPU-minutes."]}}